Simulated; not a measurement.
{"formula": "PdAu2Zn3", "space_group": "P4/mmm", "property": "optical response and colour of a metal", "method": {"name": "r²SCAN", "program": "dft", "known_error": "In our tests on 21 metals, its reflectance near 633 nm missed the measured one by 4 percentage points in the median, but by 19 to 28 in copper, TiN and AuAl₂, and in an earlier test by 38 in VN."}, "notes": ["The spectrum is that of independent particles, without local fields or spin–orbit coupling. The free electrons' damping isn't calculated, but taken as 0.1 eV. The transitions between bands are smeared by 0.1 eV, and their lifetimes, which would smooth peaks and dips, are left out.", "A reflectance is a flat surface's at normal incidence, and the colour is that of its mirror reflection in daylight. They and ε are means over polarisations. The film is free-standing and has that mean ε, and the sunlight is AM1.5G. The sphere is far smaller than the wavelength, and a value for a range is a mean over photon energy. The dip is the lowest clear local minimum from 390 to 750 nm, and its place is only rough.", "r²SCAN puts the filled d bands of Au too high, so any transitions from them begin too low, in a true metal by some tenths of an eV.", "The lowest plasmon is taken as the first energy at which ε₁ rises through zero with an ε₂ under 2, or under 5 if that zero is sharp. The strongest peak of energy loss can lie far higher. Over 8 eV ε₁ often grazes zero, so the plasmon can be many eV wide, and another zero could have counted. Its energy hasn't been tested against measurement."], "structure": {"cell": {"a": 3.064, "c": 9.638}, "sites": [["Pd", "1a", 0, 0, 0], ["Au", "2g", 0, 0, 0.3255], ["Zn", "1d", 0.5, 0.5, 0.5], ["Zn", "2h", 0.5, 0.5, 0.1538]], "relaxed_in": "r²SCAN", "starting_structure": "a calculated one from the Alexandria database"}, "values": {"unscreened_plasma_energy_of_free_electrons_eV": 8.46, "least_unscreened_plasma_energy_over_polarisations_eV": 7.75, "polarisation_of_plasmon_and_onset": "across c", "lowest_plasmon_eV": 11.79, "interband_onset_eV": null, "reflectance_percent": {"450 nm": 48, "550 nm": 76, "633 nm": 91, "650 nm": 92}, "permittivity_at_633_nm": {"ε1": -16, "ε2": 3.3}, "dip_in_reflectance": {"wavelength_nm": 480, "reflectance_percent": 47}, "interband_ε2": {"0.5 eV": 66, "0.75 eV": 42, "1 eV": 17, "1.25 eV": 8.4, "1.5 eV": 4.7, "2 eV": 2.3, "3 eV": 8.5, "5 eV": 4.5}, "plasmonic_quality_−ε1/ε2_at_633_nm": 4.7, "colour_CIELAB": {"L*": 89, "a*": 7, "b*": 24, "C*": 25}, "sunlight_absorbed_by_an_opaque_piece_percent": 18, "daylight_through_a_10_nm_film_percent": 54, "width_of_hyperbolic_range_eV": 0.0, "absorption_of_a_small_sphere_in_water_um2_per_um3": {"400 to 700 nm": 27, "700 to 1350 nm": 0.86}, "mean_interband_ε2_from_800_to_2500_nm": 25}, "ground_state": {"method": "r²SCAN", "program": "dft", "energy_above_hull_meV_per_atom": 8, "magnetic_order": "none"}, "notes_on_the_results": {"notes": ["The free electrons' plasma energy is 8.46 eV (8.8 across c and 7.8 along c). The plasmon is given for light polarised across c, where the crystal conducts best. That polarisation's ε₁ first rises through zero at 7.25 eV, but with an ε₂ of 3.6 that is too damped to count as a plasmon. With such a loss a zero counts only if its width is under a fifth of its energy, and this one's width is 6.92 eV. The lowest zero that is sharp, or has little loss, is the plasmon at 11.79 eV.", "Up to 8 eV, the mean ε₂ of the transitions between bands has a local peak of 8.9 at 2.9 eV. For light polarised across c, the ε₂ of the transitions between bands is already over 1 at 0.3 eV, the lowest energy that is looked at, so no onset is given. A clear window, in which it stays under 1 just above the plasmon, is looked for only where the plasmon lies under 5 eV.", "Between 0.5 and 5 eV, a small sphere of it in water absorbs with its most prominent peak at 2.40 eV, where its cross-section for each volume is 50 μm² per μm³ and ε is −4.0 + 4.9i for the polarisation that absorbs most. By 5 eV that cross-section has risen further, to 93. The sphere's plasmon needs ε₁ near −3.5 and a small ε₂.", "From 6.96 eV to 7.25 eV, ε₁ is negative for one polarisation and positive for another. But to count as hyperbolic it has to be larger in size than ε₂ in both, and no such range is 0.05 eV wide. Within that stretch it comes nearest at 7.06 eV, where ε is −0.18 + 3.8i across c and 0.15 + 3.2i along c."]}, "run_times": {"this_property": ["r²SCAN single point with independent-particle optics (6 atoms, 600 k-points, 300-point k-mesh for the optics, 82 bands, k·p interpolation between the k-points): 53 s on 4 vCPUs (AMD EPYC)."]}}